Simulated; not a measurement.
{"formula": "Zn2In2Sn", "space_group": "P4/mbm", "property": "electric field gradients and quadrupole couplings", "method": {"name": "r²SCAN", "program": "dft", "known_error": "In our tests on 74 crystals, 83 quadrupole couplings of various elements lay typically 10% from the measured ones, and within 25% four times in five, though small ones can be far off."}, "notes": ["The gradients are for atoms at rest. Vzz is the tensor's principal value of largest size. A coupling is the size of eQVzz/h, for the isotope's tabulated quadrupole moment Q (Stone, IAEA, INDC(NDS)-0833, 2021).", "Spin–orbit coupling is left out, which can move the gradients at and beside In and Sn. In our tests it moved some heavy elements' by next to nothing, and Bi's in Bi₂Se₃ by over half.", "The remaining notes are on the crystal's structure and ground state.", "r²SCAN puts grey tin, the reference for Sn, about 0.1 eV per atom too far below white tin, the metal (against the real difference in Mehl et al., arXiv:2010.07168). So a metal's formation energy can be about 0.1 eV too high for each Sn atom, as our fit to measured intermetallics also finds, with a wide scatter. That changes its energy above the hull only where elemental Sn is a competing phase."], "caution": "Some of these results are doubtful; see the notes after them.", "values": {"sites": {"Zn": {"Vzz_1e21_V_per_m2": -2.19, "asymmetry": 0.24, "isotope": "67Zn", "quadrupole_coupling_size_MHz": 6.47, "highest_NQR_line_MHz": 1.92}, "In": {"Vzz_1e21_V_per_m2": 5.98, "asymmetry": 0.49, "Vzz_axis": "at right angles to c", "isotope": "115In", "quadrupole_coupling_size_MHz": 112, "highest_NQR_line_MHz": 18.2}, "Sn": {"Vzz_1e21_V_per_m2": 5.74, "asymmetry": 0.0}}}, "structure": {"cell": {"a": 7.274, "c": 4.176}, "sites": [["Zn", "4g", 0.1225, 0.6225, 0], ["In", "4h", 0.3235, 0.8235, 0.5], ["Sn", "2a", 0, 0, 0]], "relaxed_in": "r²SCAN", "starting_structure": "a calculated one from the Alexandria database"}, "ground_state": {"method": "r²SCAN", "program": "dft", "energy_above_hull_meV_per_atom": 125, "magnetic_order": "none"}, "notes_on_the_results": {"notes": ["By Löwdin's projections, In's p orbital along the axis of Vzz holds 0.57 electrons, and the two across it 0.76 each on average. These counts move charge from anions to cations, so they compare only between sites with like neighbours, and to about 0.03 electron. In our tests an imbalance of under 0.2 electron followed the gradient poorly.", "At Zn and Sn, a coarser mesh of k-points may change the gradient by up to a quarter, or by 0.04 × 10²¹ V/m² where it is small."]}, "run_times": {"this_property": ["r²SCAN single point with electric field gradients, 2 runs (10 atoms): 12 s (882 k-points) and 21 s (1,792 k-points) on 16 vCPUs.", "r²SCAN single point (10 atoms, 384 k-points): 24 s on 4 vCPUs (AMD EPYC).", "Together these used 10 vCPU-minutes."]}}